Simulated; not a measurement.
{"formula": "CdSbP", "space_group": "C2", "property": "point defect", "of": {"defect": "C on P's site"}, "method": {"name": "HSE06 supercell at one k-point, with the atoms held where r²SCAN+rVV10 left them after a search in PBEsol, and corrected for its size", "program": "VASP 6.6.1, with our DFT code for the band gap and the permittivities, and pydefect 0.10.1 for the correction"}, "notes": ["Charges from +1 to −1 were calculated, in a supercell of 48 atoms whose images lie 11.5 Å apart. There, at one mean-value k-point, away from Γ, VASP relaxed ten defect structures with PBEsol, and then, with r²SCAN+rVV10, the best at each charge that the defect held. A relaxation stops, often at its first step in the second functional, once it is predicted to gain under 4 meV more in the first or 8 meV in the second, and that gain is counted. One that runs out of steps may have up to 50 meV left. The size correction (after Kumagai and Oba) uses a static permittivity of 19 to 24 by axis.", "Only the nearest neighbours are listed, so longer bonds may be left out.", "A shallow level's depth isn't the hybrid's own, since the model takes its mass and permittivity from the study in r²SCAN."], "caution": "Some of these results are doubtful; see the notes after them.", "structure": {"cell": {"a": 4.75, "b": 11.494, "c": 6.212, "beta": 111.72}, "sites": [["Cd", "2a", 0, 0, 0], ["Cd", "2b", 0, 0.3053, 0.5], ["Sb", "4c", 0.0273, 0.6653, 0.7815], ["P", "4c", 0.1934, 0.358, 0.1681]], "relaxed_in": "r²SCAN+rVV10", "starting_structure": "a calculated one from the Alexandria database"}, "values": {"host_band_gap_eV": 0.71, "stable_charges": [0, -1], "transition_levels": [{"charges": "0/-1", "above_valence_band_eV": 0.0, "below_conduction_band_eV": 0.71, "kind": "shallow acceptor"}]}, "ground_state": {"method": "r²SCAN+rVV10", "program": "our DFT code", "energy_above_hull_meV_per_atom": 64, "magnetic_order": "none"}, "repeats": [{"of": "the study of a defect in HSE06", "report": ["Our DFT code repeated one HSE06 run for each charge that counts, on the structure that was picked from VASP's runs, with its own PAW files. Counting from the valence-band top, it has (0/−1) shallow, under 0.01 eV from the valence-band top by a hydrogen-like model (shallow, under 0.01 eV from the valence-band top by a hydrogen-like model). VASP's values are in brackets. Any hydrogen-like estimate comes from our DFT code's own mass. The gap, the step from the supercell's k-point to the true valence-band top and the permittivity weren't repeated. Our DFT code's orbitals weren't examined, so VASP's runs decide which states count. A shallow level is a hydrogen-like estimate, and the search for a deeper state wasn't repeated.", "VASP finds no donor level, and the states that our DFT code repeated give none.", "The repeat doesn't remove any doubt that the notes give."], "run_times": {"this_calculation": ["Our DFT code, HSE06 single point, 2 runs (48 atoms, 1 k-point): 45 s (charged cell) and 85 s on 16 vCPUs.", "pydefect, finite-size charge corrections: 3 s on 4 vCPUs (AMD EPYC).", "Our DFT code, r²SCAN+rVV10 single point with band energies (6 atoms, 180 k-points, bands at 26 k-points): 20 s on 4 vCPUs (Intel Xeon).", "Together these used 36 vCPU-minutes."]}}], "notes_on_the_results": {"notes": ["VASP then ran HSE06 on two of the defect's structures and on the perfect cell, with the atoms held. Those are the states that were stable in r²SCAN or might become so, and the hybrid hasn't tested any other charge. The valence-band top is the perfect cell's highest level, moved by r²SCAN's step from its k-point to the true top, and the gap of 0.7 eV is HSE06's by our DFT code. These values leave out spin–orbit coupling, which hardly changes the ground state's gap.", "As the Fermi level rises through the gap, the defect's charge goes from 0 to −1. (0/−1) is shallow: no deeper state of its hole was found, and a hydrogen-like model with a calculated band mass of 0.18 free-electron masses binds it by under 0.01 eV. No positive state was found to be stable in the gap.", "Counting from the valence-band top, the study from r²SCAN+rVV10's energies, in the same gap, has (0/−1) shallow, under 0.01 eV from the valence-band top by a hydrogen-like model.", "At a charge of −1, it has 1 P at 1.81 Å, 1 Sb at 2.20 Å and 2 Cd at 2.31 Å, where P had 1 P at 2.21 Å, 1 Sb at 2.54 Å and 2 Cd at 2.62 to 2.65 Å.", "In HSE06 some of the charge is in a band at a charge of 0, so that state is left out.", "These further numbers aren't settled. A state at a charge of 0 isn't counted, since some of the charge is in a band. If it is counted, then by HSE06's own states, at 0 and −1, (0/−1) lies 0.15 eV above the valence-band top. The energy of so spread a hole depends on the cell. At its one k-point, the perfect crystal's highest filled level lies 0.22 eV below the valence-band top, and the hole gains up to 0.10 eV by exchange with itself.", "The remaining notes are on the crystal's structure and ground state.", "In r²SCAN+rVV10, a gap as narrow as this crystal's is often half the real one, or less."], "on_the_method": {"known_error": "Only two deep acceptors' levels were checked, which were 0.06 and 0.13 eV deeper than measured."}}, "run_times": {"this_property": ["Our DFT code, r²SCAN single point, 2 runs (6 atoms): 9 s (60 k-points) and 45 s (240 k-points) on 4 vCPUs.", "Our DFT code, r²SCAN single point with band energies, 4 runs (6 atoms, 160 k-points): from 8 s (bands at 20 k-points) to 34 s (bands at 244 k-points) on 4 vCPUs (Intel Xeon), summing to 75 s.", "Our DFT code, HSE06 single point with band energies (6 atoms, 108 k-points, bands at 7 k-points): 2.8 min on 16 vCPUs (Intel Xeon).", "Our DFT code, r²SCAN single point with band energies (6 atoms, 180 k-points, bands at 4 k-points): 12 s on 4 vCPUs (Intel Xeon).", "Our DFT code, r²SCAN DFPT Γ-point phonons, permittivity and Born charges with their ground state (6 atoms, 160 k-points, 1,089-point k-mesh for the density and further k-points of its own for the field's response): 6.4 min on 16 vCPUs (Intel Xeon).", "pydefect, finite-size charge corrections, 11 runs: 2 to 3 s each on 4 vCPUs, summing to 24 s.", "Its runs, timed or not, include those on the perfect crystal, and the semilocal search for the defect's structures."]}}